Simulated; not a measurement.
{"formula": "Sr2CuAuP2", "space_group": "P-6m2", "property": "Bader charges", "method": {"name": "r²SCAN, with Bader's analysis of the density", "program": "our DFT code", "known_error": "In our tests on over 100 crystals, our DFT code's and VASP's mean charges of an element differed by 0.01 e in the median, and by about 0.3 e at most, in perchlorates, where our DFT code's match a calculation with all the electrons."}, "notes": ["Sites are numbered by element in the order of the structure's list, and are given only where an element's atoms differ by 0.05 e or more.", "A Bader charge is not an oxidation state: in a salt it's usually smaller, and in an alloy it also counts how the atoms share the space.", "Our own script averages the atoms' charges, and gives any maximum of the density on a bond between two like atoms of a non-metal or metalloid to those atoms.", "Electrons between the atoms, as in an electride, count as an atom's unless the density has a maximum there.", "The values leave out spin–orbit coupling."], "structure": {"cell": {"a": 4.235, "c": 8.511}, "sites": [["Sr", "2g", 0, 0, 0.2459], ["Cu", "1c", "1/3", "2/3", 0], ["Au", "1f", "2/3", "1/3", 0.5], ["P", "1d", "1/3", "2/3", 0.5], ["P", "1e", "2/3", "1/3", 0]], "relaxed_in": "r²SCAN", "starting_structure": "a calculated one from the Open Quantum Materials Database"}, "values": {"mean_charges_e": {"Sr": 1.45, "Cu": -0.06, "Au": -0.65, "P": -1.09}, "charges_of_unlike_sites_e": {"P1": -0.8, "P2": -1.38}, "mean_basin_volumes_Å3": {"Sr": 18.3, "Cu": 18.0, "Au": 25.4, "P": 26.1}}, "ground_state": {"method": "r²SCAN", "program": "our DFT code", "energy_above_hull_meV_per_atom": 21, "magnetic_order": "none"}, "run_times": {"this_property": ["Our DFT code, r²SCAN single point with Bader charges (6 atoms, 864 k-points): 21 s on 4 vCPUs (AMD EPYC)."]}}